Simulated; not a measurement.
{"formula": "Sc6P5", "space_group": "C2/m", "property": "Bader charges", "method": {"name": "r²SCAN, with Bader's analysis of the density", "program": "our DFT code", "known_error": "In our tests on over 100 crystals, our DFT code's and VASP's mean charges of an element differed by 0.01 e in the median, and by about 0.3 e at most, in perchlorates, where our DFT code's match a calculation with all the electrons."}, "notes": ["Sites are numbered by element in the order of the structure's list, and are given only where an element's atoms differ by 0.05 e or more.", "A Bader charge is not an oxidation state: in a salt it's usually smaller, and in an alloy it also counts how the atoms share the space.", "Our own script averages the atoms' charges, and gives any maximum of the density on a bond between two like atoms of a non-metal or metalloid to those atoms.", "Electrons between the atoms, as in an electride, count as an atom's unless the density has a maximum there."], "structure": {"cell": {"a": 6.472, "b": 11.185, "c": 6.472, "beta": 109.42}, "sites": [["Sc", "4i", 0.2421, 0, 0.7559], ["Sc", "8j", 0.2436, 0.1714, 0.2462], ["P", "2a", 0, 0, 0], ["P", "4g", 0, 0.3355, 0], ["P", "4h", 0, 0.167, 0.5]], "relaxed_in": "r²SCAN", "starting_structure": "a calculated one from the Alexandria database"}, "values": {"mean_charges_e": {"Sc": 1.56, "P": -1.86}, "charges_of_unlike_sites_e": {"P1": -1.84, "P2": -1.84, "P3": -1.89}, "mean_basin_volumes_Å3": {"Sc": 13.1, "P": 28.2}, "electrons_outside_the_atoms_per_formula_unit": 0.07}, "ground_state": {"method": "r²SCAN", "program": "our DFT code", "energy_above_hull_meV_per_atom": 24, "magnetic_order": "none"}, "notes_on_the_results": {"notes": ["The density has maxima away from the nuclei, whose 0.07 electrons per formula unit belong to no atom."]}, "run_times": {"this_property": ["Our DFT code, r²SCAN single point with Bader charges (11 atoms, 8×8×8 k-mesh): 17 s on 16 vCPUs (AMD EPYC)."]}}